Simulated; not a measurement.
{"material": "amorphous SiO₂/largely crystalline HfO₂ with an oxide layer of 75% Yb and 25% Ta", "family": "dipole layers between amorphous silica and largely crystalline hafnia", "design": {"dopant": "Yb", "codopant": "Ta", "share": 25}, "added_cations_1e14_per_cm2": {"Ta": 1.81, "Yb": 5.44}, "method": "Learned potentials made this structure. NEP89 quenched the two films, and PET-MAD relaxed them, and then, with every mass set to 25 u, melted the middle of the stack at 5000 K, held it at 3200 K for 4.5 ps, cooled it to 1400 K in 9 ps and then to 100 K, and relaxed it. r²SCAN in VASP at 420 eV (PAW, Γ point, dipole correction) then relaxed it for up to 12 steps, towards 0.12 eV/Å. Atoms tagged 0 stayed where the potentials put them, and those tagged 2 moved as one body. A threshold shift is the vacuum step of a blank, which is the same stack with a layer of HfO₂, less this stack's. The learned potential is poor for open 4f shells, so it melted Lu in place of Yb, and only the DFT relaxation tells the two apart. There Yb is trivalent, with its 4f electrons held in the core, so their levels are left out of the gap. Our DFT code has no PAW file of Eu, Gd or Yb with 4f in the core, so VASP calculated these cells. The undoped ones are our DFT code's.", "check_against_measurements": "This method missed its check: for six elements, differences between mean shifts were 0.32 V off, where 0.25 was allowed and predicting no change gives 0.44. That supports a large change's direction, and not its size. The other quantities are unchecked. No measured shift was compared for Yb.", "limits": "There is no silicon channel, gate metal or fixed charge, and the layer was put at the interface by hand. The potentials have no explicit long-range electrostatics. PET-MAD's energies favour large dipoles more than r²SCAN's do, so it probably exaggerates differences between layers. The slab's free faces can set its gap. The melt's height is fixed by an assumed volume for each oxide, which the added thickness mostly repeats.", "note": "This is one small glass. Its step scatters from glass to glass by 0.6 to 1.2 V, depending on the layer, so only the mean of many is a prediction. A state's shares are of its weight inside VASP's PAW spheres, and another division would give other shares.", "zero_of_the_shifts": "The blank only adds HfO₂ to HfO₂, which should shift nothing, yet its vacuum step lies 0.26 ± 0.05 V from that of the stack with no layer, for an unknown cause. So the zero of these shifts is unsure by about that much, and those from the blank were mostly more negative than the measured ones.", "threshold_shift_of_all_cells_V": {"mean": 0.003, "standard_error": 0.075, "cells": 128, "mean_from_the_stack_with_no_layer": 0.268}, "r2SCAN": {"vacuum_step_hafnia_less_silica_eV": -0.976, "slab_gap_eV": 4.409, "highest_filled_state_shares": {"Si": 0.0, "O": 0.95, "Hf": 0.05, "Yb": 0.0, "Ta": 0.0}, "lowest_empty_state_shares": {"Si": 0.0, "O": 0.15, "Hf": 0.2, "Yb": 0.1, "Ta": 0.54}, "threshold_shift_V": 0.355, "largest_force_left_eV_per_angstrom": 0.103, "dopants": {"Ta": {"effective_coordination_number": 5.37, "oxygen_bond_angstrom": 1.962, "share_of_its_oxygens_on_Si": 0.18, "share_of_its_oxygens_on_Hf": 0.45}, "Yb": {"effective_coordination_number": 5.29, "oxygen_bond_angstrom": 2.202, "share_of_its_oxygens_on_Si": 0.46, "share_of_its_oxygens_on_Hf": 0.46}}, "Si_O_Si_bridges": 40, "oxygens_on_one_Si": 15, "O_O_bonds": 0}, "structure_from_the_learned_potentials": {"cell_angstrom": [10.5, 10.5, 30.0], "elements": "Si O O Si Si O O O O Si O O O Si O Si O Si O O O O Si O Si Si Si Si O O Si O O O Si Si Si Si O O O O Si O O O Si O O O O O O O O Si O O O O O O O O O Si O Si O Si O Si O O O Hf O O Hf O Hf Hf Hf O O Hf Hf O Hf O O O Hf O Hf O O O O O Hf Hf O O Hf O Hf O O O O O O Hf Hf O O Hf O O O O O Hf O Hf O O O Hf O Hf O O O Hf Hf O O Hf O O O O O Yb O O Yb O O O O O Ta O Yb Yb Yb Yb Ta O O O O O", "tags": "0111101011101010110111000111001100110100100001010011111111011110001000012122112121212112222112111121222122111121111221221211222222122112121121211111111111111111111111", "positions_angstrom": [[6.169, 8.598, 8.813], [0.95, 10.15, 11.694], [0.555, 2.799, 12.343], [9.867, 9.908, 11.176], [4.286, 5.178, 15.38], [3.147, 6.063, 7.054], [0.715, 5.134, 11.052], [7.966, 6.501, 6.31], [5.232, 8.169, 10.045], [7.054, 6.724, 12.312], [5.724, 4.721, 16.121], [3.481, 0.656, 8.473], [4.357, 4.894, 13.761], [1.668, 5.991, 7.744], [5.34, 7.014, 12.258], [1.436, 3.488, 6.444], [1.334, 7.504, 11.878], [1.893, 8.934, 12.412], [7.749, 8.847, 9.004], [4.62, 1.298, 15.115], [5.011, 1.329, 10.484], [8.919, 4.324, 12.084], [9.06, 3.06, 6.79], [9.16, 4.525, 7.434], [2.323, 1.757, 8.661], [7.536, 3.852, 12.753], [4.607, 5.267, 12.195], [10.306, 3.832, 11.391], [2.502, 4.258, 5.431], [5.231, 5.897, 5.654], [8.705, 7.773, 9.748], [6.534, 5.12, 12.2], [0.892, 1.212, 9.182], [1.892, 6.64, 9.223], [4.912, 8.528, 11.582], [7.123, 3.931, 15.788], [6.396, 6.218, 6.797], [1.811, 6.295, 10.856], [6.425, 4.864, 7.735], [9.197, 1.808, 7.824], [7.704, 7.253, 13.629], [5.918, 7.503, 7.653], [6.14, 3.351, 7.158], [2.119, 2.193, 7.108], [5.834, 2.175, 8.227], [2.861, 2.752, 9.845], [3.899, 4.96, 6.081], [3.387, 8.97, 11.779], [10.445, 3.09, 5.85], [4.702, 3.563, 6.408], [6.911, 2.332, 16.043], [3.461, 1.732, 12.421], [9.827, 3.178, 9.978], [6.942, 2.416, 12.516], [3.284, 5.899, 11.429], [3.926, 2.462, 11.045], [4.655, 3.849, 11.372], [9.233, 0.63, 10.315], [7.493, 2.953, 6.275], [1.746, 6.961, 17.14], [7.821, 7.059, 10.928], [9.99, 8.587, 10.241], [10.089, 0.31, 14.505], [9.209, 6.753, 8.641], [0.376, 6.528, 6.823], [5.028, 0.92, 8.892], [8.923, 9.594, 12.389], [9.854, 1.72, 9.306], [5.696, 10.062, 8.392], [9.309, 6.097, 7.193], [1.32, 4.409, 7.804], [0.211, 7.53, 17.176], [7.355, 10.142, 22.751], [5.578, 8.835, 20.9], [2.101, 2.406, 24.516], [5.606, 3.778, 23.041], [9.504, 6.506, 17.167], [10.156, 3.271, 18.489], [3.857, 6.361, 24.144], [0.428, 0.361, 20.026], [2.105, 3.776, 23.044], [5.598, 10.133, 19.175], [9.104, 9.028, 23.044], [5.959, 1.154, 20.334], [5.608, 5.216, 24.567], [7.359, 2.529, 20.528], [0.439, 7.167, 20.461], [7.354, 7.616, 22.56], [0.357, 6.363, 24.144], [0.352, 7.615, 22.559], [9.105, 7.657, 24.517], [1.748, 1.446, 15.486], [2.15, 10.226, 19.171], [5.607, 10.466, 24.567], [3.817, 2.369, 20.306], [5.238, 9.199, 16.626], [4.098, 6.761, 15.53], [9.029, 6.314, 20.451], [2.102, 7.656, 24.519], [9.185, 8.83, 20.892], [2.104, 9.027, 23.045], [7.357, 6.362, 24.143], [3.85, 7.615, 22.56], [8.69, 1.307, 19.634], [0.355, 1.113, 24.142], [0.355, 10.14, 22.753], [0.304, 2.4, 20.185], [5.538, 6.275, 20.657], [3.638, 0.406, 20.249], [4.019, 3.683, 18.706], [0.351, 2.364, 22.557], [7.368, 8.93, 19.102], [2.027, 8.739, 20.803], [9.022, 5.142, 18.558], [7.33, 7.417, 20.429], [9.105, 10.466, 24.567], [3.848, 2.364, 22.558], [3.642, 8.002, 16.988], [0.357, 4.892, 22.754], [2.106, 10.465, 24.568], [5.53, 3.647, 20.857], [5.602, 2.408, 24.513], [2.345, 6.224, 20.407], [3.866, 7.499, 20.456], [2.108, 5.214, 24.569], [3.856, 1.114, 24.142], [9.102, 2.408, 24.513], [3.855, 4.891, 22.754], [5.603, 7.657, 24.515], [9.105, 3.778, 23.041], [3.874, 8.846, 18.891], [7.356, 1.114, 24.14], [3.854, 10.14, 22.754], [7.242, 0.364, 17.694], [4.16, 6.403, 18.384], [5.604, 9.028, 23.043], [5.622, 4.975, 19.121], [7.351, 2.367, 22.557], [7.181, 6.187, 18.72], [9.175, 9.913, 19.177], [9.106, 5.216, 24.567], [9.175, 3.492, 20.959], [7.356, 4.893, 22.751], [10.058, 0.391, 17.346], [0.165, 8.408, 18.648], [1.507, 1.276, 13.284], [3.148, 4.325, 16.184], [6.94, 10.396, 14.684], [8.566, 9.087, 14.288], [2.065, 3.3, 20.838], [1.901, 9.492, 13.926], [4.732, 0.997, 17.8], [7.608, 4.238, 14.304], [2.147, 1.771, 18.683], [0.699, 10.389, 15.918], [2.234, 9.647, 17.07], [2.344, 5.163, 18.394], [8.584, 2.122, 17.494], [3.302, 2.225, 16.788], [5.611, 0.944, 13.105], [5.94, 0.439, 16.218], [0.421, 5.62, 19.123], [10.371, 8.539, 15.914], [5.879, 9.567, 12.254], [7.24, 3.613, 18.856], [8.398, 4.21, 16.727]]}, "structure_after_r2SCAN": {"cell_angstrom": [10.5, 10.5, 30.0], "elements": "Si O O Si Si O O O O Si O O O Si O Si O Si O O O O Si O Si Si Si Si O O Si O O O Si Si Si Si O O O O Si O O O Si O O O O O O O O Si O O O O O O O O O Si O Si O Si O Si O O O Hf O O Hf O Hf Hf Hf O O Hf Hf O Hf O O O Hf O Hf O O O O O Hf Hf O O Hf O Hf O O O O O O Hf Hf O O Hf O O O O O Hf O Hf O O O Hf O Hf O O O Hf Hf O O Hf O O O O O Yb O O Yb O O O O O Ta O Yb Yb Yb Yb Ta O O O O O", "tags": "0111101011101010110111000111001100110100100001010011111111011110001000012122112121212112222112111121222122111121111221221211222222122112121121211111111111111111111111", "positions_angstrom": [[6.169, 8.598, 8.813], [1.018, 10.176, 11.65], [0.587, 2.799, 12.268], [9.939, 9.911, 11.14], [4.436, 5.188, 15.34], [3.147, 6.063, 7.054], [0.773, 5.145, 11.056], [7.966, 6.501, 6.31], [5.236, 8.138, 10.032], [7.115, 6.752, 12.302], [5.86, 4.701, 16.1], [3.481, 0.656, 8.473], [4.473, 4.881, 13.729], [1.668, 5.991, 7.744], [5.398, 7.036, 12.263], [1.436, 3.488, 6.444], [1.364, 7.532, 11.862], [1.938, 8.956, 12.386], [7.749, 8.847, 9.004], [4.777, 1.309, 15.058], [5.025, 1.341, 10.479], [8.959, 4.352, 12.018], [9.06, 3.06, 6.79], [9.16, 4.525, 7.434], [2.323, 1.757, 8.661], [7.577, 3.876, 12.676], [4.677, 5.294, 12.162], [10.344, 3.854, 11.338], [2.502, 4.258, 5.431], [5.231, 5.897, 5.654], [8.74, 7.801, 9.731], [6.582, 5.15, 12.129], [0.892, 1.212, 9.182], [1.892, 6.64, 9.223], [4.954, 8.527, 11.567], [7.269, 3.939, 15.723], [6.396, 6.218, 6.797], [1.855, 6.312, 10.855], [6.425, 4.864, 7.735], [9.197, 1.808, 7.824], [7.772, 7.262, 13.624], [5.918, 7.503, 7.653], [6.14, 3.351, 7.158], [2.119, 2.193, 7.108], [5.834, 2.175, 8.227], [2.877, 2.761, 9.829], [3.899, 4.96, 6.081], [3.437, 8.983, 11.777], [10.445, 3.09, 5.85], [4.702, 3.563, 6.408], [7.087, 2.334, 15.967], [3.506, 1.769, 12.411], [9.859, 3.204, 9.926], [6.969, 2.446, 12.442], [3.336, 5.949, 11.431], [3.954, 2.494, 11.028], [4.68, 3.886, 11.32], [9.248, 0.652, 10.348], [7.493, 2.953, 6.275], [1.926, 6.977, 17.043], [7.885, 7.094, 10.928], [10.046, 8.63, 10.149], [10.192, 0.355, 14.461], [9.209, 6.753, 8.641], [0.376, 6.528, 6.823], [5.028, 0.92, 8.892], [9.051, 9.511, 12.37], [9.854, 1.72, 9.306], [5.696, 10.062, 8.392], [9.309, 6.097, 7.193], [1.32, 4.409, 7.804], [0.38, 7.526, 17.087], [7.523, 10.118, 22.609], [5.733, 8.818, 20.776], [2.269, 2.382, 24.375], [5.773, 3.753, 22.899], [9.66, 6.515, 17.07], [10.345, 3.285, 18.394], [4.025, 6.337, 24.002], [0.602, 0.362, 19.919], [2.273, 3.752, 22.902], [5.752, 10.104, 19.07], [9.272, 9.004, 22.902], [6.151, 1.143, 20.177], [5.775, 5.192, 24.426], [7.527, 2.523, 20.398], [0.601, 7.183, 20.339], [7.521, 7.592, 22.418], [0.525, 6.339, 24.002], [0.52, 7.591, 22.418], [9.272, 7.633, 24.375], [1.9, 1.473, 15.407], [2.318, 10.224, 19.081], [5.774, 10.442, 24.425], [3.994, 2.355, 20.184], [5.431, 9.205, 16.635], [4.29, 6.778, 15.477], [9.202, 6.328, 20.322], [2.27, 7.632, 24.377], [9.354, 8.829, 20.769], [2.272, 9.003, 22.903], [7.524, 6.338, 24.001], [4.017, 7.591, 22.419], [8.885, 1.319, 19.526], [0.523, 1.089, 24.0], [0.523, 10.116, 22.612], [0.469, 2.388, 20.083], [5.709, 6.266, 20.539], [3.816, 0.4, 20.139], [4.186, 3.684, 18.602], [0.519, 2.34, 22.416], [7.531, 8.937, 19.009], [2.198, 8.738, 20.689], [9.197, 5.15, 18.458], [7.495, 7.405, 20.302], [9.273, 10.442, 24.425], [4.016, 2.34, 22.416], [3.818, 8.013, 16.924], [0.524, 4.868, 22.612], [2.273, 10.441, 24.426], [5.706, 3.633, 20.73], [5.77, 2.383, 24.371], [2.498, 6.239, 20.282], [4.036, 7.471, 20.34], [2.276, 5.19, 24.427], [4.023, 1.089, 24.0], [9.27, 2.383, 24.371], [4.023, 4.867, 22.612], [5.77, 7.633, 24.373], [9.273, 3.754, 22.9], [4.022, 8.842, 18.806], [7.524, 1.09, 23.998], [4.022, 10.116, 22.612], [7.489, 0.351, 17.568], [4.33, 6.402, 18.292], [5.772, 9.004, 22.901], [5.796, 4.966, 19.0], [7.518, 2.343, 22.415], [7.35, 6.172, 18.619], [9.335, 9.93, 19.069], [9.274, 5.192, 24.425], [9.338, 3.49, 20.834], [7.524, 4.869, 22.61], [10.255, 0.386, 17.285], [0.324, 8.416, 18.545], [1.548, 1.32, 13.238], [3.29, 4.341, 16.131], [7.05, 10.38, 14.574], [8.7, 9.071, 14.278], [2.238, 3.287, 20.714], [1.958, 9.519, 13.9], [4.933, 1.021, 17.722], [7.666, 4.266, 14.222], [2.34, 1.757, 18.584], [0.872, 10.39, 15.827], [2.417, 9.661, 16.984], [2.501, 5.161, 18.291], [8.793, 2.137, 17.386], [3.48, 2.222, 16.71], [5.678, 0.943, 13.043], [6.134, 0.451, 16.152], [0.584, 5.66, 18.99], [10.534, 8.542, 15.83], [5.948, 9.575, 12.174], [7.423, 3.608, 18.737], [8.57, 4.223, 16.624]]}, "run_times": ["melt and quench of 2 cells with the learned potential PET-MAD, 64 runs (166 atoms): 2,061 to 5,567 s each on 4 vCPUs (AMD EPYC, Intel Xeon).", "r²SCAN relaxation in VASP, 128 runs (166 atoms): 935 to 7,889 s each on 16 vCPUs (AMD EPYC, Intel Xeon).", "HSE06 single point in VASP, 4 runs (166 atoms): 1,552 to 1,945 s each on 16 vCPUs (AMD EPYC)."]}